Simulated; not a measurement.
{"formula": "Ti5Co6Al", "space_group": "Immm", "property": "Bader charges", "method": {"name": "r²SCAN, with Bader's analysis of the density", "program": "our DFT code", "known_error": "In our tests on over 100 crystals, our DFT code's and VASP's mean charges of an element differed by 0.01 e in the median, and by about 0.3 e at most, in perchlorates, where our DFT code's match a calculation with all the electrons."}, "notes": ["Sites are numbered by element in the order of the structure's list, and are given only where an element's atoms differ by 0.05 e or more.", "A Bader charge is not an oxidation state: in a salt it's usually smaller, and in an alloy it also counts how the atoms share the space.", "Our own script averages the atoms' charges, and gives any maximum of the density on a bond between two like atoms of a non-metal or metalloid to those atoms.", "Electrons between the atoms, as in an electride, count as an atom's unless the density has a maximum there.", "The remaining notes are on the crystal's structure and ground state.", "r²SCAN puts the magnetic metals Cr, Fe and Co too low in energy beside many of their compounds, so one that has been made can seem unstable, most of all where that element is among its competing phases.", "r²SCAN can give a metal moments that are too large, or that the real one lacks, and can choose the wrong order."], "structure": {"cell": {"a": 4.191, "b": 5.934, "c": 12.574}, "sites": [["Ti", "2a", 0, 0, 0], ["Ti", "4i", 0, 0, 0.3384], ["Ti", "4j", 0.5, 0, 0.1681], ["Co", "4h", 0, 0.2567, 0.5], ["Co", "8l", 0, 0.2472, 0.1686], ["Al", "2d", 0.5, 0, 0.5]], "relaxed_in": "r²SCAN", "starting_structure": "a calculated one from the Alexandria database"}, "values": {"mean_charges_e": {"Ti": 1.35, "Co": -1.36, "Al": 1.42}, "charges_of_unlike_sites_e": {"Co1": -1.43, "Co2": -1.32}, "mean_basin_volumes_Å3": {"Ti": 9.6, "Co": 16.7, "Al": 8.0}}, "ground_state": {"method": "r²SCAN", "program": "our DFT code", "energy_above_hull_meV_per_atom": 9, "magnetic_order": "ferromagnetic"}, "run_times": {"this_property": ["Our DFT code, r²SCAN single point with Bader charges (12 atoms, 560 k-points, spin-polarised): 40 s on 16 vCPUs (AMD EPYC)."]}}